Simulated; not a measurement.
{"formula": "NiMnSnSe3", "space_group": "P2_1/m", "property": "relaxed structure and formation energy", "method": {"name": "r²SCAN+rVV10", "program": "dft", "known_error": "On compounds with a large volume per atom in our tests, it missed measured formation enthalpies by 0.06 eV per atom and volumes by 1.7% on average. Its competing phases and elements may have used any of our builds. Put on one zero, their energies agreed within 0.13 meV per atom in nine of ten, but about one magnetic run in fifty ended in another state."}, "notes": ["A learned potential took the relaxation's first steps, and DFT finished it. No distortion of lower symmetry was looked for, except any that an order of spins or orbitals brings, so the crystal may be unstable against one.", "The values with spin–orbit coupling rest on a further run, with no atom moved and the spins started along c. All the others leave it out.", "The hull is built from a list of measured and predicted phases of these elements, in the same method. Most of those were relaxed by a learned potential and then loosely by DFT, which in a few left the potential's cell as it was.", "In our tests the cohesive energies of 22 transition metals missed by 0.4 eV per atom on average, and a compound carries its elements' errors in proportion.", "The states at the Fermi level are averaged over about 0.1 eV.", "A label such as Se1 counts that element's sites, in the structure's order.", "Our list of phases has no other structure of this formula, so none was compared.", "Without a U, r²SCAN+rVV10 can turn an insulating sulfide or selenide with moments into a metal, as r²SCAN did GaV₄S₈ in our tests, though most such metals had no gap in HSE06 either.", "r²SCAN+rVV10 can give a metal moments that are too large, or that the real one lacks, and can choose the wrong order."], "caution": "Some of these results are doubtful; see the notes after them.", "structure": {"cell": {"a": 7.708, "b": 3.962, "c": 8.723, "beta": 100.25}, "sites": [["Ni", "2e", 0.09, 0.25, -0.0203], ["Mn", "2e", 0.6595, 0.25, 0.64], ["Sn", "2e", 0.1658, 0.25, 0.7002], ["Se", "2e", 0.1197, 0.25, 0.3816], ["Se", "2e", 0.5725, 0.25, 0.3342], ["Se", "2e", 0.7782, 0.25, 0.9438]], "relaxed_in": "r²SCAN+rVV10", "before_relaxation": {"source": "a calculated one from the Alexandria database", "space_group": "P2_1/m", "cell": {"a": 7.41, "b": 3.742, "c": 9.414, "beta": 104.26}, "sites": [["Ni", "2e", 0.0555, 0.25, 0.0983], ["Mn", "2e", 0.6673, 0.25, 0.6439], ["Sn", "2e", 0.1892, 0.25, 0.8173], ["Se", "2e", 0.0972, 0.25, 0.3608], ["Se", "2e", 0.5685, 0.25, 0.3639], ["Se", "2e", 0.7395, 0.25, 0.9259]]}}, "values": {"formation_energy_eV_per_atom": -0.492, "energy_above_hull_meV_per_atom": 98, "cohesive_energy_eV_per_atom": 3.82, "band_gap_eV": 0.0, "states_at_fermi_level_per_eV_per_atom": 0.35, "unenhanced_sommerfeld_coefficient_mJ_per_K2_per_mol_of_atoms": 0.83, "density_g_per_cm3": 5.94, "volume_Å3_per_atom": 21.85, "magnetic_order": "ferrimagnetic", "kind_of_order_is_decided_in_this_method": true, "net_moment_μB_per_formula_unit": 3.76, "formation_energy_with_spin_orbit_eV_per_atom": -0.488, "band_gap_with_spin_orbit_eV": 0.0, "states_at_fermi_level_with_spin_orbit_per_eV_per_atom": 0.36, "dimensions_of_bonding": 3, "is_polar": false, "nearest_neighbours_Å": {"Ni–Se": 2.27, "Ni–Sn": 2.61, "Mn–Se": 2.63}, "neighbours": {"Ni": "3 Se (2 at 2.27 and 1 at 2.37 Å), 2 Ni at 2.48 Å and 1 Sn at 2.61 Å", "Mn": "6 Se (1 at 2.63, 3 at 2.64 and 2 at 2.70 Å) [MnSe₆ octahedron, angles 84 to 97°]", "Sn": "1 Ni at 2.61 Å and 5 Se (1 at 2.74, 2 at 2.88 and 2 at 2.95 Å)", "Se1": "2 Mn at 2.64 Å and 3 Sn (1 at 2.74 and 2 at 2.95 Å)", "Se2": "3 Mn (1 at 2.63 and 2 at 2.70 Å) and 2 Sn at 2.88 Å", "Se3": "3 Ni (2 at 2.27 and 1 at 2.37 Å) and 1 Mn at 2.64 Å"}, "shortest_distances_of_other_pairs_Å": {"Mn–Mn": 3.72, "Mn–Sn": 3.84, "Sn–Sn": 3.96}, "lowest_mixture_of_other_formulas": [{"formula": "MnSe", "space_group": "P6_3/mmc", "share_of_atoms": 0.333, "formation_energy_eV_per_atom": -0.93, "structure_is_from": "the Materials Project"}, {"formula": "NiSe", "space_group": "P6_3/mmc", "share_of_atoms": 0.333, "formation_energy_eV_per_atom": -0.36, "structure_is_from": "the Materials Project"}, {"formula": "SnSe", "space_group": "Pnma", "share_of_atoms": 0.333, "formation_energy_eV_per_atom": -0.478, "structure_is_from": "the Materials Project"}], "energy_above_that_mixture_meV_per_atom": 98}, "notes_on_the_results": {"notes": ["The crystal's relaxation moved far from the starting structure.", "Through its 3 Se, Ni shares edges with 2 Ni, and corners with 2 Ni (Ni–Se–Ni 121°) and 3 Mn. Through its 6 Se, Mn shares edges with 4 Mn and 4 Sn, and corners with 3 Ni and 4 Sn. Through its 5 Se, Sn shares edges with 4 Mn and 4 Sn, and corners with 4 Mn.", "The crystal's strongest bonds, judged by their lengths, formed layers before its relaxation, and now form a three-dimensional network. A bond that joins them, Sn–Se, has shortened from 4.18 to 2.74 Å.", "The formation energy is relative to ferromagnetic fcc Ni, antiferromagnetic δ-Mn (lower in r²SCAN+rVV10 than its usual form), grey Sn and trigonal Se."]}, "run_times": {"relaxation_and_ground_state": ["The learned potential PET-OMat, first guess at the structure, which DFT may not use (12 atoms): 12 s on 4 vCPUs (AMD EPYC).", "r²SCAN+rVV10 single point (12 atoms, 36 k-points, spin-polarised): 6.6 min on 4 vCPUs (Intel Xeon).", "r²SCAN+rVV10 single point, 2 runs (12 atoms, spin-polarised, light settings): 63 s (168 k-points) and 69 s (180 k-points) on 16 vCPUs (Intel Xeon).", "r²SCAN+rVV10 relaxation, 3 runs (spin-polarised): from 27 s (12 atoms, 150 k-points, 2 steps) to 5.8 min (12 atoms, 150 k-points, 27 steps) on 16 vCPUs (Intel Xeon), summing to 7.8 min.", "r²SCAN+rVV10 single point, 35 runs (spin-polarised): from 9 s (12 atoms, 192 k-points, light settings) to 89 s (24 atoms, 96 k-points, light settings) on 16 vCPUs, summing to 26 min.", "r²SCAN+rVV10 single point with band energies (12 atoms, 360 k-points, bands at 258 k-points, spin-polarised): 2.2 min on 16 vCPUs (Intel Xeon).", "r²SCAN+rVV10 single point with density of states (12 atoms, 72 k-points, 576-point k-mesh for the density of states, spin-polarised): 29 s on 16 vCPUs (Intel Xeon).", "r²SCAN+rVV10+SOC single point with density of states (12 atoms, 72 k-points, 576-point k-mesh for the density of states): 2.1 min on 16 vCPUs (Intel Xeon).", "Together these used 11 vCPU-hours."]}}